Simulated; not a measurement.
{"material": "amorphous Ta₆₄Ti₃₆ oxide", "family": "optical oxide films and glasses", "design": {"base": "Ti", "second": "Ta", "second_percent": 64, "third": null, "third_percent": 0, "fourth": null, "fourth_percent": 0}, "nominal_atomic_percent": {"O": 69.88, "Ta": 19.28, "Ti": 10.84}, "method": "One cell of this glass, which learned potentials quenched from the melt and DFT then relaxed. One cell's values scatter about the glass's. Springs kept the hot anions from pairing. So fast a quench leaves more disorder than a real glass has, and the composition may really crystallise or unmix. VASP then calculated the cells in r²SCAN+rVV10 at one k-point, without spin. A cell counts as relaxed if no force is over 0.15 eV/Å. A learned potential proposes how the ions follow a strain or a field, and directions in which it slides are pinned. That can leave one cell's modulus a fifth too high. The moduli are Voigt's averages, an upper bound. Neighbours are counted within 1.32 times the cation's usual distance to its three nearest anions, and their means are over the cations. The mean bond length averages each kind of bond's median. The formation energy is from the elements' crystals and molecules, whose runs had their own cutoff and k-meshes, with no correction. The electrons' responses are plain r²SCAN's. The spectrum is of independent electrons on a finer mesh, with the empty bands raised by HSE06's shift. Tauc's line is fitted where α is 30,000 to 200,000 per cm, and no gap is given where it ends well below the cells' lowest transitions. The index is at 633 nm, from ε∞ in a finite field, with that spectrum's dispersion.", "check_against_measurements": {"summary": "Against measurements on dense films and bulk glasses of oxides and oxynitrides, this method's mean error, and its root-mean-square error in a change, were: density 1% low and 5% (45 cases); Young's modulus 18% low and 21% (29 cases); index 1% high and 3% (34 cases); dielectric constant κ 3% low and 37% (76 cases); Tauc gap 13% low and 23% (31 cases, and 1 with no value). Over amorphous materials of all sorts, they were 1% high and 2% for 50 bond lengths, and 1% high and 13% for 53 coordination numbers. No formation energy or thermal conductivity was compared.", "properties": {"density": {"bar": "met", "least_change_taken_as_resolved": "12%"}, "Young's modulus": {"bar": "missed, with an error in a change of 21% (23% among films), against a bar of 11% and 64% for predicting no change", "least_change_taken_as_resolved": "26%"}, "refractive index": {"bar": "missed, with an error in a change of 4.1% among films, against a bar of 3.5% and 19% for predicting no change", "least_change_taken_as_resolved": "7%"}, "dielectric constant κ": {"bar": "missed, with an error in a change of 37% (45% among films), against a bar of 15% and 90% for predicting no change", "least_change_taken_as_resolved": "57%"}, "Tauc gap": {"bar": "missed, with an error in a change of 23%, against a bar of 9% and 39% for predicting no change", "least_change_taken_as_resolved": "26%"}, "mean bond length": {"bar": "missed, with an error in a change of 2.7% among films, against a bar of 2% and 22% for predicting no change", "least_change_taken_as_resolved": "4%"}, "mean coordination number": {"bar": "missed, with an error in a change of 13% (15% among films), against a bar of 10% and 69% for predicting no change", "least_change_taken_as_resolved": "17%"}}}, "atoms_in_the_cell": {"O": 67, "Ta": 18, "Ti": 11}, "density_g_per_cm3": 6.483, "youngs_modulus_gpa": 85.584, "mean_coordination": 5.552, "mean_bond_length_angstrom": 1.931, "formation_energy_ev_per_atom": -3.094, "static_dielectric_constant": 22.75, "refractive_index": 2.212, "tauc_gap_ev": 4.235, "bulk_modulus_gpa": 78.615, "shear_modulus_gpa": 32.454, "electronic_dielectric_constant": 4.66, "hse06_gap_between_levels_at_gamma_ev": 4.096, "failures": [], "structure_from_the_learned_potential": {"cubic_cell_side_angstrom": 10.802, "positions_angstrom": {"O": [[5.58, 1.476, 1.763], [5.078, 6.68, 8.303], [4.805, 10.029, 0.144], [9.832, 2.873, 0.181], [1.719, 4.062, 7.575], [7.758, 7.692, 8.497], [1.231, 6.491, 6.372], [8.02, 3.193, 4.639], [8.277, 1.316, 2.968], [9.446, 8.342, 2.562], [1.199, 2.112, 9.672], [8.1, 9.324, 4.497], [0.16, 5.811, 1.25], [2.268, 10.054, 4.863], [0.446, 4.976, 9.59], [3.055, 2.472, 5.808], [2.396, 7.425, 8.816], [7.162, 9.392, 10.244], [9.547, 9.568, 7.062], [7.538, 6.413, 3.597], [4.235, 4.846, 6.557], [6.666, 4.106, 2.796], [3.501, 2.434, 0.099], [4.814, 5.691, 4.282], [6.032, 1.161, 9.445], [9.976, 3.363, 2.927], [1.924, 4.505, 4.689], [0.924, 1.243, 1.663], [0.006, 8.099, 4.793], [9.025, 7.116, 6.128], [10.051, 8.09, 0.085], [10.268, 0.028, 3.685], [10.539, 10.776, 9.412], [10.298, 3.266, 5.66], [9.062, 4.35, 7.601], [1.083, 9.378, 2.31], [4.943, 5.415, 1.102], [8.931, 1.842, 8.233], [2.485, 10.518, 10.628], [9.041, 1.12, 5.873], [3.608, 7.707, 6.098], [1.593, 6.878, 3.074], [7.123, 7.237, 0.839], [6.92, 5.661, 6.682], [8.49, 4.974, 1.442], [5.205, 7.794, 2.495], [0.984, 1.749, 4.34], [0.837, 1.314, 7.047], [4.65, 7.67, 10.58], [3.934, 2.45, 8.261], [10.474, 6.924, 8.173], [1.383, 9.313, 7.265], [5.85, 4.346, 9.476], [4.701, 10.327, 5.901], [3.238, 0.481, 2.493], [6.854, 10.258, 7.501], [6.126, 8.082, 5.701], [6.41, 0.686, 4.564], [6.948, 9.822, 2.104], [4.775, 2.909, 3.992], [2.053, 7.857, 0.468], [4.093, 9.615, 8.383], [8.699, 5.848, 9.798], [3.044, 5.009, 9.614], [9.44, 10.791, 0.914], [9.916, 5.81, 4.034], [6.657, 2.782, 7.044]], "Ta": [[10.092, 0.498, 7.682], [8.755, 10.244, 2.522], [8.346, 7.786, 10.311], [6.316, 2.133, 3.327], [3.146, 8.878, 10.064], [3.16, 9.43, 6.432], [10.767, 8.181, 6.674], [6.563, 9.923, 5.682], [10.787, 1.246, 0.104], [1.54, 0.08, 3.283], [5.783, 6.004, 2.751], [5.189, 6.481, 6.458], [9.831, 1.921, 4.229], [9.904, 4.795, 0.155], [8.471, 6.127, 7.642], [4.708, 5.748, 10.033], [1.427, 5.881, 8.275], [8.583, 4.585, 3.275]], "Ti": [[5.929, 10.236, 9.103], [5.934, 8.727, 1.096], [8.949, 7.678, 4.19], [5.682, 2.74, 8.536], [0.666, 7.696, 1.556], [0.94, 6.086, 4.46], [2.651, 3.066, 9.376], [1.306, 2.851, 6.118], [8.471, 2.85, 6.696], [3.69, 3.945, 5.042], [3.944, 0.864, 0.895]]}}, "structure_relaxed_by_dft": {"cubic_cell_side_angstrom": 10.754, "positions_angstrom": {"O": [[5.798, 1.646, 1.842], [5.21, 6.763, 8.527], [4.477, 10.072, 0.223], [10.044, 2.747, 0.081], [1.711, 4.014, 7.507], [7.945, 7.731, 8.383], [1.284, 6.469, 6.288], [7.978, 3.199, 4.547], [8.253, 1.231, 2.957], [9.53, 8.305, 2.557], [1.33, 2.071, 9.455], [8.04, 9.287, 4.373], [0.145, 5.663, 1.252], [2.362, 10.08, 4.82], [0.496, 4.971, 9.515], [3.131, 2.498, 5.852], [2.422, 7.489, 8.611], [6.711, 9.072, 10.116], [9.397, 9.486, 6.796], [7.528, 6.459, 3.47], [4.059, 5.04, 6.733], [6.627, 4.202, 2.784], [3.544, 2.498, 0.136], [4.87, 5.742, 4.462], [5.93, 1.188, 9.685], [9.91, 3.315, 2.822], [1.987, 4.483, 4.668], [1.018, 1.208, 1.636], [0.076, 8.02, 4.718], [9.008, 7.03, 6.015], [9.621, 7.897, 0.173], [10.312, 10.754, 3.571], [10.332, 10.625, 9.225], [10.286, 3.208, 5.556], [9.2, 4.334, 7.437], [1.267, 9.239, 2.282], [4.57, 5.343, 1.369], [8.996, 1.835, 8.11], [1.844, 10.387, 10.378], [8.987, 1.094, 5.757], [3.671, 7.791, 6.145], [1.633, 6.779, 2.976], [6.526, 6.861, 0.612], [6.866, 5.593, 6.748], [8.425, 4.923, 1.29], [5.131, 7.833, 2.604], [1.064, 1.749, 4.27], [0.895, 1.235, 6.933], [4.195, 7.668, 10.748], [4.048, 2.516, 8.257], [10.492, 6.852, 8.088], [1.29, 9.36, 7.173], [5.836, 4.331, 9.687], [4.816, 10.24, 5.946], [3.369, 0.559, 2.458], [6.837, 10.36, 7.634], [6.248, 8.089, 5.906], [6.446, 0.736, 4.68], [6.992, 9.616, 1.837], [4.876, 3.018, 4.166], [1.576, 7.774, 0.197], [3.949, 9.732, 8.406], [8.57, 5.647, 9.635], [3.098, 5.093, 9.556], [9.547, 10.729, 0.869], [9.903, 5.777, 3.925], [6.703, 2.819, 7.168]], "Ta": [[10.065, 0.406, 7.488], [8.735, 10.18, 2.411], [8.015, 7.494, 10.237], [6.409, 2.228, 3.541], [2.818, 8.861, 9.968], [3.169, 9.516, 6.425], [10.733, 8.117, 6.594], [6.7, 9.921, 5.797], [0.279, 1.003, 10.709], [1.626, 0.055, 3.164], [5.665, 6.008, 2.822], [5.192, 6.567, 6.665], [9.865, 1.885, 4.119], [9.92, 4.626, 0.072], [8.497, 6.052, 7.573], [4.732, 5.783, 10.261], [1.51, 5.835, 8.176], [8.555, 4.612, 3.123]], "Ti": [[5.73, 10.253, 9.098], [5.619, 8.679, 1.063], [8.899, 7.645, 4.157], [5.761, 2.765, 8.693], [0.506, 7.569, 1.576], [0.965, 6.049, 4.383], [2.728, 3.119, 9.34], [1.34, 2.779, 6.038], [8.493, 2.827, 6.656], [3.718, 4.042, 5.19], [4.284, 1.098, 1.023]]}}, "run_times": ["melt and quench on the learned potential PET-MAD-S 1.6 (with VASP's single points, to correct its pressure), 5 runs (103 atoms): 6,076 to 8,350 s each on 4 vCPUs (AMD EPYC, Intel Xeon).", "r²SCAN+rVV10 relaxation in VASP, 6 runs (96 to 103 atoms): 1,388 to 2,783 s each on 16 vCPUs (AMD EPYC).", "r²SCAN response to a field in VASP, 4 runs (96 to 103 atoms): 1,227 to 3,080 s each on 16 vCPUs (AMD EPYC, Intel Xeon).", "r²SCAN+rVV10 force constants in VASP, 4 runs (96 to 103 atoms): 779 to 1,209 s each on 16 vCPUs (AMD EPYC).", "r²SCAN+rVV10 elastic constants in VASP, 6 runs (96 to 103 atoms): 949 to 2,578 s each on 16 vCPUs (AMD EPYC, Intel Xeon).", "HSE06 levels in VASP, 4 runs (96 to 103 atoms): 180 to 357 s each on 16 vCPUs (AMD EPYC, Intel Xeon).", "r²SCAN optical spectrum in VASP, 4 runs (96 to 103 atoms): 588 to 866 s each on 16 vCPUs (AMD EPYC, Intel Xeon).", "r²SCAN response to a field in VASP (again, by damped steps, as the Born charges had missed their sum rule) (103 atoms): 3,662 s on 16 vCPUs (AMD EPYC).", "melt and quench on the learned potential PET-MAD-S 1.6 (96 atoms): 4,130 s on 4 vCPUs (Intel Xeon)."]}